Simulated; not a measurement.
{"formula": "CaPuIrO6", "space_group": "P-31c", "property": "effective masses", "method": {"name": "r²SCAN without spin–orbit coupling or phonons, as the bare bands' conductivity masses, averaged over each edge's carriers at 300 K", "program": "The DFT code and BoltzTraP2 26.3.1", "known_error": "We have no test on magnets or on f bands, whose masses depend strongly on the functional."}, "notes": ["A carrier's mass is the harmonic mean over directions.", "The distance to the next band is the least at one k-point, among the states within 0.1 eV of the edge.", "The moments are held in their order, which a real crystal may have lost at 300 K. Another order, even of nearly the same energy, can halve or double a heavy mass.", "Values are capped at 50 mₑ. A heavier mass is only rough, and the interpolation's noise can make it far too light.", "In reality an actinide's 5f bands are much changed by spin–orbit coupling and by correlation, which are left out, so the figures for any edge that is made of them are only a rough guide.", "Coordinates of k are in the reciprocal axes of the conventional cell.", "The remaining notes are on the crystal's structure and ground state.", "A partly filled 5f shell has several states in r²SCAN, and a calculation can end in one that is up to 0.1 eV per atom above the lowest, with another gap and another ranking of the magnetic orders.", "r²SCAN puts the filled 5f levels of plutonium too high and the empty ones too low, so the real gap may be much wider than r²SCAN's, as it was by 1.5 to 2 eV in our tests of three dioxides.", "With spin–orbit coupling a gap in r²SCAN is usually too narrow, so it needn't be nearer the real one than the gap without.", "The magnetic orders were compared without spin–orbit coupling, which is strong on Ir, and can change which is lowest.", "r²SCAN can choose the wrong magnetic order, or give one to a crystal that really has none."], "caution": "Some of these results are doubtful; see the notes after them.", "values": {"electron_mass_mₑ": 2.6, "electron_masses_by_direction_mₑ": {"in the ab plane": 1.7, "along c": "over 50"}, "electron_density_of_states_mass_mₑ": 8.3, "effective_density_of_conduction_states_at_300_K_per_cm3": 6e+20, "conduction_bottom_at": "M", "distance_to_the_next_conduction_band_of_its_spin_eV": 0.02, "hole_mass_mₑ": 1.3, "hole_masses_by_direction_mₑ": {"in the ab plane": 0.9, "along c": "over 50"}, "hole_density_of_states_mass_mₑ": 3.2, "effective_density_of_valence_states_at_300_K_per_cm3": 1.5e+20, "valence_top_at": "near k = (0.66, −0.33, 0.47)", "distance_to_the_next_valence_band_of_its_spin_eV": 0.26}, "structure": {"cell": {"a": 5.299, "c": 10.197}, "sites": [["Ca", "2b", 0, 0, 0], ["Pu", "2c", "1/3", "2/3", 0.25], ["Ir", "2d", "2/3", "1/3", 0.25], ["O", "12i", 0.0203, 0.3636, 0.6411]], "relaxed_in": "r²SCAN", "starting_structure": "a calculated one from the Alexandria database"}, "ground_state": {"method": "r²SCAN", "program": "dft", "energy_above_hull_meV_per_atom": 85, "magnetic_order": "antiferromagnetic"}, "notes_on_the_results": {"notes": ["Spin–orbit coupling, which is left out, takes much of r²SCAN's gap, so the real masses may be far from these, and even several times lighter.", "Electrons, whose edge lies at M: 1.72 mₑ in the ab plane and 1200 along c, with a harmonic mean of 2.58. Their density-of-states mass, with all bands and valleys, is 8.29 mₑ. At the edge's own wavevector, the next band of its spin lies 0.26 eV higher. Among the states within 0.1 eV of the edge, that vertical distance falls to about 0.02 eV.", "Holes, whose edge lies at a point near k = (0.66, −0.33, 0.47): 0.90 mₑ in the ab plane and 200 along c, with a harmonic mean of 1.35. Their density-of-states mass, with all bands and valleys, is 3.24 mₑ. At the edge's own wavevector, the next band of its spin lies 0.36 eV lower. Among the states within 0.1 eV of the edge, that vertical distance falls to about 0.26 eV.", "HSE06 puts the conduction bottom near k = (0.66, −0.33, 0.3), so the electrons' masses may differ from these.", "HSE06 puts the valence top near k = (0.66, −0.33, 0.3), so the holes' masses may differ from these.", "The gap of these bands, 0.19 eV, is well under HSE06's, 0.96, but HSE06 can overstate the gaps of such compounds, so either may be the nearer.", "The real crystal may be a metal, without these band edges.", "The remaining notes are on the crystal's structure and ground state.", "The ground state's moments on plutonium are the spins alone, without the orbital moments that spin–orbit coupling brings. The real moments on plutonium, and their order, may be quite different, or they may vanish."]}, "run_times": {"this_property": ["r²SCAN single point with band energies, 6 runs (18 atoms, 196 k-points, spin-polarised): from 34 s (bands at 1 k-point) to 3.0 min (bands at 320 k-points) on 16 vCPUs, summing to 7.5 min.", "BoltzTraP2, band interpolation and Boltzmann transport (18 atoms, 14 bands, 389 irreducible k-points): 8 s on 4 vCPUs (Intel Xeon).", "Together these used 2.0 vCPU-hours."]}}